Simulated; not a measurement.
{"film": "amorphous In–W–Zn oxide (In:W:Zn = 3:1:2)", "defect": "an oxygen vacancy", "series": "Oxygen vacancies in amorphous In–W–Zn oxide (In:W:Zn = 3:1:2), from site to site", "method": "Plane-wave PAW DFT in our DFT code, at the one k-point (¼, ¼, ¼) and at the film's own fixed lattice. r²SCAN found the structures, with the middle of a smooth cutoff at 330 eV in the searches and then at 540 eV. HSE06, DD-PBE0 and HISS are single points at those structures, at 510 eV. DD-PBE0 has 1/ε∞ = 0.254 of exact exchange, by the film's calculated ε∞, and HISS is a double range-separated hybrid. An even number of electrons was relaxed without spin, and then tested for a lower magnetic state in r²SCAN, but in the hybrids' single points only at saddles with a narrow gap, and where W has about a fifth or more of r²SCAN's highest filled level. \"HSE06, relaxed\" is no single point, but has each structure converged again in HSE06. At each charge DFT relaxed starting structures about the site, and for a full shell that stayed there a learned potential proposed more. The lowest form at the site was taken, which needn't be the lowest in the cell. Where hops were searched, it then settled, step by step, into any lower minimum that it reaches with its electrons kept, either over less than 0.2 eV or, if that minimum is no hop away, by a way no higher than its lowest hop. Values are for the settled form unless they say otherwise. No search was made for single electrons on one or two W ions, which r²SCAN may not hold. A vacancy lies at that O site of the perfect film which is left over when all O are matched to those by the least movement, so it can move while trapped electrons stay on some of the same metals. An ionised one often settles at another site, and its main level then includes that move. Annealing, which wasn't done, would let an ionised one find lower sites and the glass close up further about it, and so raise its levels. Where no other start held two electrons, some moved metals or an O by 1 to 3 Å to make room for them, and how fast such a form arises is unknown. A formation energy has the Fermi level at the conduction edge, counts O from ½O₂ and H from ½H₂ at rest, and has Kumagai and Oba's correction for a charge's images. A level (q/q′) is the Fermi level at which those charges tie. Levels are counted from the same method's conduction edge in the perfect cell, with its atoms at rest, so a negative one is in the gap and a positive one in the band. That edge is at Γ, from a 2×2×2 mesh. Electrons that spread over more than a quarter of the atoms are the band's, and give no value. Atoms' shares and charges, lengths and harmonic wavenumbers are r²SCAN's. A free energy adds the ideal gas and three modes for each atom that comes or goes, and no other change in the film's vibrations or edges. To see whether the glass itself had relaxed, each full shell's form was undone, with any missing O put back in the best of up to 25 holes. A form one hop away wasn't, and may include such a gain. It's the end of one of the lowest few hops, and others may end lower. A metal counts as bonded to O and to H within 2.65 and 2.45 Å for In, 2.55 and 2.25 Å for W and 2.5 and 2.25 Å for Zn. A bond to O is broken or made if it passes that by 0.15 Å on both sides. Coordinates are in Å from the O, the vacant site, the H or the middle of two H.", "film's_making": "The film is modelled by 6 cubic and periodic cells of 155 atoms, with no surface and no hydrogen of their own. They're fully oxidised (In at +3, W at +6, Zn at +2), so no cation dopes them, and they have no carriers. A learned potential cooled each from a melt, at 30 K/ps from 1,900 to 700 K, at no pressure. Its cations began mixed at random, and cells so small can't show whether they would separate. r²SCAN relaxed the cells to zero pressure, though a cube keeps a shear stress, mostly of 1 to 2 GPa, and aged them: it put a vacancy (neutral, and +2) or a proton at each O, or a hydride beside each metal atom, relaxed, undid that and relaxed again, and kept forms that were over 0.04 eV lower with no O–O or metal–metal bond. A wider search can still find lower ones. A sputtered or ALD film isn't made so, and its structure may differ.", "known_errors": "A random sample of defects was repeated, across some tens of amorphous oxides of In or Sn with various other cations. At the same structures, 34 r²SCAN levels differed in VASP by 0.03 eV, and 70 formation energies by 0.05 (root mean squares; 2 and 4% of the gap). From each method's conduction edge, 136 levels lay on average 0.53 eV higher in r²SCAN than in the RPA with G₀W₀'s edge, and 0.38 higher in HSE06 (20 and 14% of G₀W₀'s gap). DD-PBE0's and HISS's differed from the RPA's by 2 and 4% of it (root mean squares), though their gaps are 19 and 23% wider. None of those was a one-electron level, or that of a hydroxyl's own search. The following tests are of the same methods in amorphous In–Ga–Zn oxides, and not in this film. At 34 sites r²SCAN's search was repeated with twice the effort and another seed. Of their 60 forms, 49 kept their energy within 0.05 eV. Seven came out lower, by up to 0.4 eV (about 30% of r²SCAN's gap), and four higher, by up to 0.75. Forms in five compositions were relaxed again in cells eight times as large, in r²SCAN at the lower cutoff and with no new search. Some bare vacancies then gave their electrons to the band, and fell by 0.4 to 1.5 eV (30% of r²SCAN's gap or more), so the small cell can hold forms that a film wouldn't. They were all three neutral ones whose filled level lay within 0.3 eV of the conduction edge, three of 13 from there to 0.7, and seven of nine at +1 within 0.6, but none of 13 deeper forms. With electrons kept at the defect, 39 levels moved by 0.05 eV (root mean square; 4% of that gap), and 81 formation energies by 0.06, but 20 others, in which more than five atoms move over 0.5 Å, by 0.18 (15%). Where the ionised vacancy barely stays at its site, how far it settles depends on the search. ", "lab_check": "Nothing that this method gives for defects in this film has been checked against measurements. Against six measured amorphous oxides with Sn or Mg, HSE06's gaps were on average 31% too narrow, and HISS's and DD-PBE0's 12 and 15% off (root mean squares). What follows is of the same method in oxides of In, Ga and Zn alone. We found no measured thermodynamic level or formation energy of this defect in an amorphous film, so those and their trends with composition are unchecked. In crystalline ZnO, each method makes the vacancy deep, with no stable +1 charge, as is observed. Its filled level's depth there was 32% (1.0 eV) less than its absorption peak's energy in HSE06, which misses our bar of 0.8 eV, and 9 to 11% less in DD-PBE0 and HISS. With no bar set, 53 neutral vacancies' filled levels in amorphous InGaZnO₄ were compared with the mean optical depths of states in two sorts of transistor, which were put down to vacancies only by comparison with DFT. On average HSE06's were 17 and 31% too shallow, DD-PBE0's 36 and 13% too deep, and HISS's within 15%. HSE06's gap of amorphous InGaZnO₄ is 21% under measured ones, and DD-PBE0's and HISS's are 8 to 9% over.", "cell": {"atoms": "In30 W10 Zn20 O95", "side_Å": 12.66, "film's_density_g/cm³": 6.67}, "site": "cell 4, site 153 (W2), an O that was chosen at random, apart from its cell's others, but its defect then led to a lower form of the cell, in which it needn't be a typical one", "that_O_in_the_perfect_film": {"its_metals_(and_how_many_O_each_has)": "W at 1.78 Å (5 O), W at 2.08 Å (6 O)", "Bader_charge_e": -1.12, "electron's_potential_energy_over_the_mean_at_O_eV": -1.04, "atoms_within_3.5_Å_xyz": "O 0.00 0.00 0.00; W -0.65 0.90 1.39; W 0.54 -1.10 -1.69; O 2.07 -1.10 -0.75; O -1.16 -0.22 -2.25; O -1.91 1.74 0.10; O 0.04 -0.31 2.69; O 0.26 2.33 1.77; O -0.30 -2.62 -1.31; O 1.18 0.71 -2.70; Zn 1.01 2.56 -1.56; In -2.95 0.26 -1.19; O -2.27 0.56 2.32; O -0.44 -2.99 1.43; In 3.40 0.61 -0.07; O 2.44 2.47 -0.39; O 2.79 0.98 1.87"}, "cell's_gap_eV": {"r²SCAN": 1.62, "HSE06": 2.67, "DD-PBE0": 3.42, "HISS": 3.56, "HSE06, relaxed": 2.73}, "calculated_static_permittivity_in_the_correction": 18.7, "charges": [{"charge": "+2", "starting_structures": "24, of which 24 went to another place or bonding", "has_settled_at_another_O_site": {"its_metals_(and_how_many_O_each_has)": "W at 1.83 Å (5 O), W at 2.09 Å (5 O)", "Bader_charge_e": -1.13, "electron's_potential_energy_over_the_mean_at_O_eV": -0.11}, "from_the_chosen_site_Å": 5.56, "film's_change": {"furthest_move": "O by 2.92 Å", "move_over_0.5_Å": "3 O and 2 Zn", "bonds_broken": "2 In–O, 1 W–O and 2 Zn–O", "bonds_made": "1 In–O, 2 W–O and 1 Zn–O"}, "atoms_within_3.5_Å_xyz": "O 1.31 0.67 -0.67; W 0.96 -1.38 -1.21; W 1.05 1.82 0.67; O 1.34 -1.73 0.57; O -0.63 2.34 0.69; O -0.16 -0.54 -2.50; O 1.30 0.83 2.13; O -2.49 0.53 -1.18; O 0.08 -2.90 -1.54; In 1.36 -1.41 2.78; In -1.45 1.13 -2.89", "formation_energy_eV": {"r²SCAN": 3.16, "HSE06": 3.41, "DD-PBE0": 4.1, "HISS": 4.33, "HSE06, relaxed": 3.44}, "of_which_the_images'_correction_in_r²SCAN_eV": 0.3}, {"charge": "+1", "starting_structures": "5, of which 1 gave electrons to the conduction band", "trapped_electrons": {"of_the_highest_filled_level": "W with 4 O has 52% (and gains 0.43 e)"}, "film's_change": {"furthest_move": "O by 0.98 Å", "move_over_0.5_Å": "1 O and 1 Zn", "bonds_broken": "1 In–O and 2 Zn–O", "bonds_made": "1 Zn–O"}, "trapped_electrons'_Kohn–Sham_level_eV": {"r²SCAN": -1.17, "HSE06": -2.02, "DD-PBE0": -2.77, "HISS": -2.96, "HSE06, relaxed": -2.0}, "formation_energy_eV": {"r²SCAN": 4.54, "HSE06": 4.45, "DD-PBE0": 4.8, "HISS": 4.9, "HSE06, relaxed": 4.48}, "of_which_the_images'_correction_in_r²SCAN_eV": 0.07}, {"charge": "0", "starting_structures": "30, of which 2 went to another place or bonding, 5 gave electrons to the conduction band and 1 trapped their charge elsewhere in the film", "trapped_electrons": {"of_the_highest_filled_level": "In with 4 O has 24% (and gains 0.72 e), Zn with 4 O has 15% (and gains 0.28 e)", "closest_of_those_metals": "In–Zn at 2.49 Å, against 3.17 in the perfect film"}, "has_settled_at_another_O_site": {"its_metals_(and_how_many_O_each_has)": "W at 1.97 Å (6 O), Zn at 2.12 Å (4 O), In at 2.22 Å (5 O), In at 2.42 Å (5 O)", "Bader_charge_e": -1.26, "electron's_potential_energy_over_the_mean_at_O_eV": 0.07}, "from_the_chosen_site_Å": 5.15, "film's_change": {"furthest_move": "O by 3.46 Å", "move_over_0.5_Å": "7 O, 3 In, 1 Zn and 1 W", "bonds_broken": "3 In–O, 2 W–O and 1 Zn–O", "bonds_made": "3 In–O and 2 W–O"}, "atoms_within_3.5_Å_xyz": "O 0.03 1.29 -0.73; W 0.31 -1.65 1.10; O 0.82 -1.67 -0.78; O -1.37 -1.86 0.28; O 1.78 -0.65 1.35; In 1.07 1.86 0.98; In -0.21 0.03 -2.47; O -0.60 -0.63 2.37; Zn -2.73 -0.61 -0.37; O -2.24 0.59 -1.84; In -1.74 2.45 -0.77; O -2.96 0.79 0.94", "trapped_electrons'_Kohn–Sham_level_eV": {"r²SCAN": -0.51, "HSE06": -1.03, "DD-PBE0": -1.72, "HISS": -1.41}, "formation_energy_eV": {"r²SCAN": 3.83, "HSE06": 3.83, "DD-PBE0": 3.86, "HISS": 4.37}, "a_lower_form_one_hop_away": {"hop": "the vacancy moves", "barrier_in_r²SCAN_eV": 0.31, "formation_energy_eV": {"r²SCAN": 3.14, "HSE06": 2.92, "DD-PBE0": 2.94, "HISS": 3.31, "HSE06, relaxed": 2.93}}, "formation_energy_at_the_chosen_site,_before_it_settles_eV": {"r²SCAN": 4.51, "HSE06": 4.2, "DD-PBE0": 4.21, "HISS": 4.5, "HSE06, relaxed": 4.2}}], "level_(+2/0)_from_the_conduction_edge_eV": {"r²SCAN": 0.34, "HSE06": 0.21, "DD-PBE0": -0.12, "HISS": 0.02}, "that_level_with_the_lower_forms_one_hop_away_eV": {"r²SCAN": -0.01, "HSE06": -0.24, "DD-PBE0": -0.58, "HISS": -0.51, "HSE06, relaxed": -0.26}, "stable_charge_at_the_conduction_edge,_before_any_hop": {"r²SCAN": "+2", "HSE06": "+2", "DD-PBE0": "0", "HISS": "+2"}, "those_methods_agree_on_it": false, "levels_with_every_charge_at_the_chosen_site_eV": {"(+1/0)": {"r²SCAN": -0.03, "HSE06": -0.25, "DD-PBE0": -0.59, "HISS": -0.4, "HSE06, relaxed": -0.28}}, "repeats": [{"method": "Exact exchange with RPA correlation in our DFT code, on r²SCAN's orbitals, with a screening cutoff of 200 eV and at the same k-point and structures. The program warns of so coarse a mesh, but in one InGaZnO₄ cell a 2×2×2 one moved a level and two barriers by under 0.01 eV (about 1% of a barrier). The gap and the edge are G₀W₀'s, on r²SCAN, with a 2×2×2 mesh and a screening cutoff of 100 eV, and the images' correction is r²SCAN's.", "cell's_gap_eV": 2.88, "level_(+2/0)_from_the_conduction_edge_eV": -0.05}], "notes": ["Adding this defect and undoing it lowered the cell by 0.31 eV in r²SCAN, so the search began again from the lower cell, in which the chosen O may have moved, and all values are counted from that.", "At charge 0, relaxing in HSE06 led to another structure, with a move of 0.8 Å, so that has no value.", "At charge 0, r²SCAN's search found a way under 0.2 eV high on which it gives electrons to the conduction band.", "At charge 0, the film doesn't go back once the defect is undone, but in r²SCAN stays 0.26 eV over where it began.", "In r²SCAN, HSE06 and HISS, the other charge is the stable one after that hop."], "note_on_the_runs": "A run of rough relaxations has up to four, with the time of all and the steps of the longest.", "run_times": ["rough r²SCAN relaxations of a search, in our DFT code, 79 runs (154 to 155 atoms): 52 to 3,032 s each on 4 vCPUs (AMD EPYC, Intel Xeon).", "relaxations with a learned potential, and not DFT, 3 runs (154 atoms): 6 to 9 s each on one shared H100.", "r²SCAN relaxation and single point, in our DFT code, 9 runs (154 to 155 atoms): 209 to 511 s each on 8 vCPUs (AMD EPYC, Intel Xeon).", "single points in HSE06, DD-PBE0, HISS, with the search for lower states, in our DFT code, 5 runs (154 to 155 atoms): 46 to 122 s each on one H100.", "HSE06 relaxation and single point, in our DFT code, 5 runs (154 to 155 atoms): 21 to 39 s each on one H100.", "the molecule O₂ in each method, in our DFT code (2 atoms): 59 s on one H200.", "r²SCAN force constants by finite differences, in our DFT code (155 atoms): 398 s on 8 vCPUs (Intel Xeon).", "single point with r²SCAN, then GW, in our DFT code (155 atoms): 39 s on one H100.", "single point with r²SCAN, then the RPA, in our DFT code, 2 runs (154 atoms): 85 to 88 s each on one H100.", "single points in r²SCAN, HSE06, DD-PBE0, HISS, with the search for lower states, in our DFT code (155 atoms): 119 s on one H100.", "single points in HSE06, with the search for lower states, in our DFT code (155 atoms): 42 s on one H100."]}